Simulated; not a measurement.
{"formula": "BiMgVO5", "space_group": "P2_1/c", "property": "infrared spectrum", "method": {"name": "r²SCAN, from the harmonic vibrations at Γ and the Born charges", "program": "dft", "known_error": "In our tests of r²SCAN on 200 measured infrared and Raman lines of 41 crystals, half of the frequencies were within 1.6% and nine in ten within 7%, soft ones worst, but no intensity was compared with a measurement."}, "notes": ["By symmetry, the optical modes are 24Ag + 24Bg, seen in Raman spectra alone; and 23Au + 22Bu, seen in infrared spectra alone.", "Only a few kinds of bond are examined in naming a mode's motion, so it may also stretch others.", "The lines are at their harmonic, transverse frequencies. Stability away from Γ wasn't calculated. Intensities are areas, averaged over directions and for a mole of the formula as it's written. A relative one has the largest as 100, and is null where symmetry forbids the line. Brackets give the direction of the field that is absorbed. Only the main shares of the kinetic energy are given.", "The values leave out spin–orbit coupling.", "The remaining notes are on the crystal's structure and ground state.", "With spin–orbit coupling a gap in r²SCAN is usually too narrow, so it needn't be nearer the real one than the gap without."], "caution": "The crystal's structure or ground state is in some doubt; see the notes after the results.", "structure": {"cell": {"a": 5.31, "b": 11.605, "c": 7.847, "beta": 113.03}, "sites": [["Bi", "4e", 0.0656, 0.0947, 0.1796], ["Mg", "4e", 0.4491, 0.079, 0.8236], ["V", "4e", 0.1897, 0.6492, 0.9732], ["O", "4e", 0.1493, 0.1729, 0.6311], ["O", "4e", 0.2373, 0.0261, 0.9837], ["O", "4e", 0.2569, 0.5731, 0.1741], ["O", "4e", 0.2958, 0.5699, 0.8261], ["O", "4e", 0.3261, 0.7145, 0.5155]], "relaxed_in": "r²SCAN", "starting_structure": "a calculated one from the Materials Project"}, "values": {"infrared_active_lines": 45, "strongest_line_cm-1": 783, "its_intensity_km_per_mol": 872, "total_intensity_km_per_mol": 7211, "highest_polar_longitudinal_frequency_cm-1": 927, "lines": [{"frequency_cm-1": 44, "symmetry": "Au (∥ b)", "relative_intensity": 0, "raman_active": false, "kinetic_energy": "Bi 72%"}, {"frequency_cm-1": 61, "symmetry": "Au (∥ b)", "relative_intensity": 2, "raman_active": false, "kinetic_energy": "Bi 79%"}, {"frequency_cm-1": 72, "symmetry": "Ag", "relative_intensity": null, "raman_active": true, "kinetic_energy": "Bi 96%"}, {"frequency_cm-1": 81, "symmetry": "Bg", "relative_intensity": null, "raman_active": true, "kinetic_energy": "Bi 92%"}, {"frequency_cm-1": 84, "symmetry": "Bg", "relative_intensity": null, "raman_active": true, "kinetic_energy": "Bi 85%"}, {"frequency_cm-1": 85, "symmetry": "Ag", "relative_intensity": null, "raman_active": true, "kinetic_energy": "Bi 97%"}, {"frequency_cm-1": 94, "symmetry": "Bu (⊥ b)", "relative_intensity": 0, "raman_active": false, "kinetic_energy": "Bi 82%"}, {"frequency_cm-1": 101, "symmetry": "Bg", "relative_intensity": null, "raman_active": true, "kinetic_energy": "O 91%", "motion": "turns VO₄ groups"}, {"frequency_cm-1": 104, "symmetry": "Au (∥ b)", "relative_intensity": 5, "raman_active": false, "kinetic_energy": "O 57%, V 21%, Bi 18%"}, {"frequency_cm-1": 119, "symmetry": "Ag", "relative_intensity": null, "raman_active": true, "kinetic_energy": "O 67%, V 21%"}, {"frequency_cm-1": 123, "symmetry": "Au (∥ b)", "relative_intensity": 0, "raman_active": false, "kinetic_energy": "O 57%, V 19%, Bi 18%"}, {"frequency_cm-1": 126, "symmetry": "Bg", "relative_intensity": null, "raman_active": true, "kinetic_energy": "O 60%, V 32%", "motion": "shifts VO₄ groups"}, {"frequency_cm-1": 126, "symmetry": "Bu (⊥ b)", "relative_intensity": 15, "raman_active": false, "kinetic_energy": "Bi 50%, O 29%"}, {"frequency_cm-1": 132, "symmetry": "Ag", "relative_intensity": null, "raman_active": true, "kinetic_energy": "O 44%, V 42%", "motion": "shifts VO₄ groups"}, {"frequency_cm-1": 135, "symmetry": "Au (∥ b)", "relative_intensity": 35, "raman_active": false, "kinetic_energy": "O 50%, Bi 29%, V 17%"}, {"frequency_cm-1": 138, "symmetry": "Bu (⊥ b)", "relative_intensity": 12, "raman_active": false, "kinetic_energy": "O 35%, Bi 34%, V 29%", "motion": "shifts VO₄ groups"}, {"frequency_cm-1": 143, "symmetry": "Ag", "relative_intensity": null, "raman_active": true, "kinetic_energy": "Bi 50%, O 41%"}, {"frequency_cm-1": 149, "symmetry": "Bg", "relative_intensity": null, "raman_active": true, "kinetic_energy": "Bi 79%"}, {"frequency_cm-1": 151, "symmetry": "Ag", "relative_intensity": null, "raman_active": true, "kinetic_energy": "O 57%, V 26%", "motion": "shifts VO₄ groups"}, {"frequency_cm-1": 151, "symmetry": "Bu (⊥ b)", "relative_intensity": 5, "raman_active": false, "kinetic_energy": "O 74%, V 18%"}, {"frequency_cm-1": 171, "symmetry": "Au (∥ b)", "relative_intensity": 1, "raman_active": false, "kinetic_energy": "O 78%", "motion": "turns VO₄ groups"}, {"frequency_cm-1": 181, "symmetry": "Ag", "relative_intensity": null, "raman_active": true, "kinetic_energy": "O 84%", "motion": "turns VO₄ groups"}, {"frequency_cm-1": 186, "symmetry": "Bu (⊥ b)", "relative_intensity": 9, "raman_active": false, "kinetic_energy": "O 81%", "motion": "turns VO₄ groups"}, {"frequency_cm-1": 190, "symmetry": "Bg", "relative_intensity": null, "raman_active": true, "kinetic_energy": "O 43%, V 30%, Bi 17%"}, {"frequency_cm-1": 190, "symmetry": "Au (∥ b)", "relative_intensity": 1, "raman_active": false, "kinetic_energy": "O 74%, V 16%"}, {"frequency_cm-1": 204, "symmetry": "Bg", "relative_intensity": null, "raman_active": true, "kinetic_energy": "O 56%, V 38%", "motion": "shifts VO₄ groups"}, {"frequency_cm-1": 205, "symmetry": "Ag", "relative_intensity": null, "raman_active": true, "kinetic_energy": "O 53%, V 22%"}, {"frequency_cm-1": 211, "symmetry": "Bu (⊥ b)", "relative_intensity": 0, "raman_active": false, "kinetic_energy": "O 81%", "motion": "turns VO₄ groups"}, {"frequency_cm-1": 219, "symmetry": "Bg", "relative_intensity": null, "raman_active": true, "kinetic_energy": "O 84%", "motion": "turns VO₄ groups"}, {"frequency_cm-1": 227, "symmetry": "Bg", "relative_intensity": null, "raman_active": true, "kinetic_energy": "O 70%, V 22%"}, {"frequency_cm-1": 231, "symmetry": "Au (∥ b)", "relative_intensity": 9, "raman_active": false, "kinetic_energy": "O 81%", "motion": "turns VO₄ groups"}, {"frequency_cm-1": 234, "symmetry": "Bu (⊥ b)", "relative_intensity": 2, "raman_active": false, "kinetic_energy": "O 74%"}, {"frequency_cm-1": 253, "symmetry": "Ag", "relative_intensity": null, "raman_active": true, "kinetic_energy": "O 61%, Mg 30%"}, {"frequency_cm-1": 273, "symmetry": "Au (∥ b)", "relative_intensity": 4, "raman_active": false, "kinetic_energy": "O 53%, Mg 37%"}, {"frequency_cm-1": 273, "symmetry": "Ag", "relative_intensity": null, "raman_active": true, "kinetic_energy": "O 49%, Mg 40%"}, {"frequency_cm-1": 280, "symmetry": "Bu (⊥ b)", "relative_intensity": 30, "raman_active": false, "kinetic_energy": "O 57%, Mg 33%"}, {"frequency_cm-1": 281, "symmetry": "Bu (⊥ b)", "relative_intensity": 16, "raman_active": false, "kinetic_energy": "Mg 56%, O 42%"}, {"frequency_cm-1": 290, "symmetry": "Bg", "relative_intensity": null, "raman_active": true, "kinetic_energy": "Mg 68%, O 27%"}, {"frequency_cm-1": 293, "symmetry": "Au (∥ b)", "relative_intensity": 17, "raman_active": false, "kinetic_energy": "Mg 60%, O 33%", "motion": "stretches Mg–O"}, {"frequency_cm-1": 303, "symmetry": "Ag", "relative_intensity": null, "raman_active": true, "kinetic_energy": "Mg 68%, O 31%"}, {"frequency_cm-1": 308, "symmetry": "Bu (⊥ b)", "relative_intensity": 3, "raman_active": false, "kinetic_energy": "O 61%, Mg 34%"}, {"frequency_cm-1": 308, "symmetry": "Bg", "relative_intensity": null, "raman_active": true, "kinetic_energy": "Mg 64%, O 30%"}, {"frequency_cm-1": 315, "symmetry": "Au (∥ b)", "relative_intensity": 19, "raman_active": false, "kinetic_energy": "Mg 51%, O 43%"}, {"frequency_cm-1": 315, "symmetry": "Bg", "relative_intensity": null, "raman_active": true, "kinetic_energy": "Mg 53%, O 43%"}, {"frequency_cm-1": 315, "symmetry": "Bu (⊥ b)", "relative_intensity": 5, "raman_active": false, "kinetic_energy": "O 79%", "motion": "bends VO₄ groups"}, {"frequency_cm-1": 319, "symmetry": "Ag", "relative_intensity": null, "raman_active": true, "kinetic_energy": "O 82%, Mg 16%", "motion": "bends VO₄ groups"}, {"frequency_cm-1": 323, "symmetry": "Au (∥ b)", "relative_intensity": 2, "raman_active": false, "kinetic_energy": "O 70%, Mg 20%", "motion": "bends VO₄ groups"}, {"frequency_cm-1": 332, "symmetry": "Bg", "relative_intensity": null, "raman_active": true, "kinetic_energy": "O 85%", "motion": "stretches Mg–O"}, {"frequency_cm-1": 333, "symmetry": "Au (∥ b)", "relative_intensity": 0, "raman_active": false, "kinetic_energy": "Mg 46%, O 38%"}, {"frequency_cm-1": 336, "symmetry": "Ag", "relative_intensity": null, "raman_active": true, "kinetic_energy": "O 63%, Mg 20%, V 17%", "motion": "bends VO₄ groups"}, {"frequency_cm-1": 351, "symmetry": "Ag", "relative_intensity": null, "raman_active": true, "kinetic_energy": "O 76%, Mg 23%"}, {"frequency_cm-1": 354, "symmetry": "Bu (⊥ b)", "relative_intensity": 65, "raman_active": false, "kinetic_energy": "Mg 54%, O 37%", "motion": "stretches Mg–O"}, {"frequency_cm-1": 357, "symmetry": "Bg", "relative_intensity": null, "raman_active": true, "kinetic_energy": "O 85%", "motion": "bends VO₄ groups"}, {"frequency_cm-1": 361, "symmetry": "Ag", "relative_intensity": null, "raman_active": true, "kinetic_energy": "O 80%", "motion": "bends VO₄ groups"}, {"frequency_cm-1": 363, "symmetry": "Bu (⊥ b)", "relative_intensity": 0, "raman_active": false, "kinetic_energy": "O 75%", "motion": "bends VO₄ groups"}, {"frequency_cm-1": 366, "symmetry": "Au (∥ b)", "relative_intensity": 3, "raman_active": false, "kinetic_energy": "O 94%"}, {"frequency_cm-1": 379, "symmetry": "Bu (⊥ b)", "relative_intensity": 2, "raman_active": false, "kinetic_energy": "O 87%", "motion": "bends VO₄ groups"}, {"frequency_cm-1": 380, "symmetry": "Ag", "relative_intensity": null, "raman_active": true, "kinetic_energy": "O 65%, Mg 19%, V 16%", "motion": "bends VO₄ groups"}, {"frequency_cm-1": 384, "symmetry": "Bg", "relative_intensity": null, "raman_active": true, "kinetic_energy": "O 86%", "motion": "bends VO₄ groups"}, {"frequency_cm-1": 384, "symmetry": "Au (∥ b)", "relative_intensity": 2, "raman_active": false, "kinetic_energy": "O 85%", "motion": "bends VO₄ groups"}, {"frequency_cm-1": 390, "symmetry": "Bg", "relative_intensity": null, "raman_active": true, "kinetic_energy": "O 67%, Mg 18%", "motion": "bends VO₄ groups"}, {"frequency_cm-1": 392, "symmetry": "Bu (⊥ b)", "relative_intensity": 18, "raman_active": false, "kinetic_energy": "O 81%", "motion": "bends VO₄ groups"}, {"frequency_cm-1": 400, "symmetry": "Au (∥ b)", "relative_intensity": 0, "raman_active": false, "kinetic_energy": "O 84%", "motion": "bends VO₄ groups"}, {"frequency_cm-1": 401, "symmetry": "Ag", "relative_intensity": null, "raman_active": true, "kinetic_energy": "O 77%, Mg 18%", "motion": "bends VO₄ groups"}, {"frequency_cm-1": 402, "symmetry": "Bg", "relative_intensity": null, "raman_active": true, "kinetic_energy": "O 77%", "motion": "bends VO₄ groups"}, {"frequency_cm-1": 433, "symmetry": "Bu (⊥ b)", "relative_intensity": 19, "raman_active": false, "kinetic_energy": "O 71%, Mg 17%", "motion": "bends VO₄ groups"}, {"frequency_cm-1": 436, "symmetry": "Au (∥ b)", "relative_intensity": 18, "raman_active": false, "kinetic_energy": "O 65%, Mg 22%", "motion": "bends VO₄ groups"}, {"frequency_cm-1": 440, "symmetry": "Ag", "relative_intensity": null, "raman_active": true, "kinetic_energy": "O 73%", "motion": "bends VO₄ groups"}, {"frequency_cm-1": 442, "symmetry": "Bg", "relative_intensity": null, "raman_active": true, "kinetic_energy": "O 75%, Mg 20%", "motion": "bends VO₄ groups"}, {"frequency_cm-1": 450, "symmetry": "Au (∥ b)", "relative_intensity": 4, "raman_active": false, "kinetic_energy": "O 90%", "motion": "stretches Mg–O and Bi–O"}, {"frequency_cm-1": 455, "symmetry": "Bu (⊥ b)", "relative_intensity": 47, "raman_active": false, "kinetic_energy": "O 87%", "motion": "stretches Mg–O"}, {"frequency_cm-1": 467, "symmetry": "Ag", "relative_intensity": null, "raman_active": true, "kinetic_energy": "O 98%", "motion": "stretches Bi–O"}, {"frequency_cm-1": 470, "symmetry": "Bg", "relative_intensity": null, "raman_active": true, "kinetic_energy": "O 96%", "motion": "stretches Bi–O"}, {"frequency_cm-1": 512, "symmetry": "Au (∥ b)", "relative_intensity": 37, "raman_active": false, "kinetic_energy": "O 90%", "motion": "stretches Bi–O"}, {"frequency_cm-1": 537, "symmetry": "Bu (⊥ b)", "relative_intensity": 58, "raman_active": false, "kinetic_energy": "O 87%", "motion": "stretches Bi–O"}, {"frequency_cm-1": 581, "symmetry": "Ag", "relative_intensity": null, "raman_active": true, "kinetic_energy": "O 97%", "motion": "stretches Bi–O and Mg–O"}, {"frequency_cm-1": 582, "symmetry": "Bg", "relative_intensity": null, "raman_active": true, "kinetic_energy": "O 97%", "motion": "stretches Bi–O and Mg–O"}, {"frequency_cm-1": 765, "symmetry": "Ag", "relative_intensity": null, "raman_active": true, "kinetic_energy": "O 67%, V 33%", "motion": "stretches V–O antisymmetrically"}, {"frequency_cm-1": 776, "symmetry": "Bg", "relative_intensity": null, "raman_active": true, "kinetic_energy": "O 66%, V 34%", "motion": "stretches V–O antisymmetrically"}, {"frequency_cm-1": 783, "symmetry": "Au (∥ b)", "relative_intensity": 100, "raman_active": false, "kinetic_energy": "O 68%, V 31%", "motion": "stretches V–O antisymmetrically"}, {"frequency_cm-1": 805, "symmetry": "Bu (⊥ b)", "relative_intensity": 65, "raman_active": false, "kinetic_energy": "O 69%, V 30%", "motion": "stretches V–O antisymmetrically"}, {"frequency_cm-1": 806, "symmetry": "Ag", "relative_intensity": null, "raman_active": true, "kinetic_energy": "O 66%, V 34%", "motion": "stretches V–O antisymmetrically"}, {"frequency_cm-1": 826, "symmetry": "Bu (⊥ b)", "relative_intensity": 45, "raman_active": false, "kinetic_energy": "O 69%, V 30%", "motion": "stretches V–O antisymmetrically"}, {"frequency_cm-1": 830, "symmetry": "Ag", "relative_intensity": null, "raman_active": true, "kinetic_energy": "O 73%, V 26%", "motion": "stretches V–O antisymmetrically"}, {"frequency_cm-1": 832, "symmetry": "Au (∥ b)", "relative_intensity": 68, "raman_active": false, "kinetic_energy": "O 70%, V 29%", "motion": "stretches V–O antisymmetrically"}, {"frequency_cm-1": 837, "symmetry": "Bg", "relative_intensity": null, "raman_active": true, "kinetic_energy": "O 79%, V 20%", "motion": "stretches V–O"}, {"frequency_cm-1": 845, "symmetry": "Bu (⊥ b)", "relative_intensity": 52, "raman_active": false, "kinetic_energy": "O 78%, V 21%", "motion": "stretches V–O"}, {"frequency_cm-1": 860, "symmetry": "Au (∥ b)", "relative_intensity": 3, "raman_active": false, "kinetic_energy": "O 88%", "motion": "stretches V–O"}, {"frequency_cm-1": 886, "symmetry": "Bu (⊥ b)", "relative_intensity": 25, "raman_active": false, "kinetic_energy": "O 89%", "motion": "stretches V–O"}, {"frequency_cm-1": 886, "symmetry": "Ag", "relative_intensity": null, "raman_active": true, "kinetic_energy": "O 93%", "motion": "stretches V–O"}, {"frequency_cm-1": 886, "symmetry": "Bg", "relative_intensity": null, "raman_active": true, "kinetic_energy": "O 88%", "motion": "stretches V–O"}, {"frequency_cm-1": 890, "symmetry": "Au (∥ b)", "relative_intensity": 0, "raman_active": false, "kinetic_energy": "O 80%, V 20%", "motion": "stretches V–O"}, {"frequency_cm-1": 912, "symmetry": "Bg", "relative_intensity": null, "raman_active": true, "kinetic_energy": "O 71%, V 29%", "motion": "stretches V–O antisymmetrically"}]}, "ground_state": {"method": "r²SCAN", "program": "dft", "energy_above_hull_meV_per_atom": 0, "magnetic_order": "none"}, "notes_on_the_results": {"notes": ["The Born charges, as means over directions and each element's atoms, are 4.16 for Bi, 2.53 for Mg, 3.61 for V and −2.06 for O. A line's dipole needn't follow from the mean Born charges, since their principal values run from 2.57 to 5.36 for Bi, from 2.13 to 3.05 for Mg, from 2.47 to 4.34 for V and from −4.46 to −0.71 for O.", "The remaining notes are on the crystal's structure and ground state.", "Learned potentials relaxed some other structures of this formula and put them higher, and DFT didn't calculate them, so one may still be lower.", "The ground state's band edges weren't searched for again with spin–orbit coupling, so its gap with that may be too wide.", "Without spin–orbit coupling, a wide gap in r²SCAN of an oxide of Bi is typically within about 10% of the measured edge of absorption."]}, "run_times": {"this_property": ["r²SCAN DFPT Γ-point phonons, permittivity and Born charges with their ground state (32 atoms, 24 k-points, further k-points of its own for the field's response): 99 s on 16 vCPUs (AMD EPYC)."]}}